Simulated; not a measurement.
{"formula": "SrPd2F8", "space_group": "C2/m", "property": "a calculation that gave no result", "of": {"calculation": "a fit to the energies of spin orders", "settings": {"transition": "Néel"}}, "method": {"name": "a fit to the energies of spin orders, for the crystal as relaxed in r²SCAN", "program": "The DFT code for the ground state"}, "notes": ["The remaining notes are on the crystal's structure and ground state.", "r²SCAN can choose the wrong magnetic order, or give one to a crystal that really has none."], "caution": "The crystal's structure or ground state is in some doubt; see the notes after the results.", "structure": {"cell": {"a": 9.781, "b": 7.66, "c": 4.47, "beta": 97.59}, "sites": [["Sr", "2a", 0, 0, 0], ["Pd", "4i", 0.3818, 0, 0.7285], ["F", "4i", 0.1836, 0, 0.696], ["F", "4i", 0.4097, 0, 0.2351], ["F", "8j", 0.1159, 0.2487, 0.2634]], "relaxed_in": "r²SCAN", "starting_structure": "a calculated one from the Alexandria database"}, "ground_state": {"method": "r²SCAN", "program": "dft", "energy_above_hull_meV_per_atom": 89, "magnetic_order": "antiferromagnetic"}, "notes_on_the_results": {"notes": ["The calculation in r²SCAN gave no ordering temperature. The couplings were to be fitted to the energies of collinear orders. 16 runs were made, in cells of up to 22 atoms, of which 6 are left out, for moments that changed their sizes or directions. The k-meshes have 30 to 60 points. That leaves too few to fix the couplings, so there are no values. Spins that turn over or change size with their order don't follow a Heisenberg model.", "The remaining notes are on the crystal's structure and ground state.", "Without a U, the gap in r²SCAN of a compound with moments on an open d shell can be several times too narrow."]}, "run_times": {"this_calculation": ["r²SCAN single point, 12 runs (22 atoms, spin-polarised): from 6 s to 12 s (both of those: 36 k-points) on 16 vCPUs (AMD EPYC), summing to 1.8 min.", "r²SCAN single point, 14 runs (spin-polarised): from 11 s (11 atoms, 60 k-points) to 23 s (22 atoms, 30 k-points) on 4 vCPUs (AMD EPYC), summing to 4.4 min.", "Together these used 46 vCPU-minutes."]}}